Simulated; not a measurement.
{"formula": "Rb3Y2BiSe6", "space_group": "C2/m", "property": "relaxed structure and formation energy", "method": {"name": "r²SCAN+rVV10", "program": "dft"}, "notes": ["A learned potential took the relaxation's first steps, and DFT finished it. No distortion of lower symmetry was looked for, except any that an order of spins or orbitals brings, so the crystal may be unstable against one.", "The values with spin–orbit coupling rest on a further run, with no atom moved. All the others leave it out. In our tests on four compounds of Pb, formation energies lay 0.12 eV per atom below measured enthalpies on average without the coupling, and 0.03 below with it.", "The hull is built from a list of measured and predicted phases of these elements, in the same method. Most of those were relaxed by a learned potential and then loosely by DFT, which in a few left the potential's cell as it was.", "In our tests the cohesive energies of 22 transition metals missed by 0.4 eV per atom on average, and a compound carries its elements' errors in proportion.", "Without spin–orbit coupling, which lowers free atoms of Tl, Pb, Bi and Po, the cohesive energy is too high.", "A label such as Rb1 counts that element's sites, in the structure's order.", "The formation energy is relative to bcc Rb, hcp Y (ferromagnetic in r²SCAN+rVV10, unlike the real metal; the moments lower that metal by about 40 meV per Y atom), rhombohedral Bi and trigonal Se.", "Our list of phases has no other structure of this formula, so none was compared.", "Without spin–orbit coupling, the gap in r²SCAN+rVV10 of a compound of Pb, Bi or Po can be far wider than the real one, as it is in PbTe and Bi₂Te₃.", "With spin–orbit coupling a gap in r²SCAN+rVV10 is usually too narrow, so it needn't be nearer the real one than the gap without."], "structure": {"cell": {"a": 7.34, "b": 12.709, "c": 8.258, "beta": 107.22}, "sites": [["Rb", "2a", 0, 0, 0], ["Rb", "4g", 0, 0.3359, 0], ["Y", "4h", 0, 0.1669, 0.5], ["Bi", "2d", 0, 0.5, 0.5], ["Se", "4i", 0.2259, 0, 0.6991], ["Se", "8j", 0.2369, 0.3298, 0.7001]], "relaxed_in": "r²SCAN+rVV10", "before_relaxation": {"source": "a calculated one from the Alexandria database", "space_group": "C2/m", "cell": {"a": 7.427, "b": 12.862, "c": 8.364, "beta": 107.22}, "sites": [["Rb", "2a", 0, 0, 0], ["Rb", "4g", 0, 0.3357, 0], ["Y", "4h", 0, 0.1669, 0.5], ["Bi", "2d", 0, 0.5, 0.5], ["Se", "4i", 0.2249, 0, 0.6972], ["Se", "8j", 0.2364, 0.3296, 0.6979]]}}, "values": {"formation_energy_eV_per_atom": -1.668, "energy_above_hull_meV_per_atom": 0, "cohesive_energy_eV_per_atom": 4.16, "band_gap_eV": 2.78, "gap_is_direct": false, "least_direct_gap_eV": 3.1, "density_g_per_cm3": 5.04, "volume_Å3_per_atom": 30.66, "magnetic_order": "none", "formation_energy_with_spin_orbit_eV_per_atom": -1.641, "band_gap_with_spin_orbit_eV": 2.32, "least_direct_gap_with_spin_orbit_eV": 2.33, "dimensions_of_bonding": 3, "is_polar": false, "nearest_neighbours_Å": {"Y–Se": 2.89, "Bi–Se": 2.95, "Rb–Se": 3.37}, "neighbours": {"Rb1": "6 Se (2 at 3.37 and 4 at 3.42 Å) [RbSe₆ octahedron, angles 76 to 104°]", "Rb2": "6 Se (2 at 3.39, 2 at 3.41 and 2 at 3.42 Å) [RbSe₆ octahedron, angles 76 to 105°]", "Y": "6 Se at 2.89 Å [YSe₆ octahedron, angles 85 to 93°]", "Bi": "6 Se at 2.95 Å [BiSe₆ octahedron, angles 86 to 94°]", "Se1": "2 Y at 2.89 Å, 1 Bi at 2.95 Å and 3 Rb (1 at 3.37 and 2 at 3.41 Å)", "Se2": "2 Y at 2.89 Å, 1 Bi at 2.95 Å and 3 Rb (1 at 3.39 and 2 at 3.42 Å)"}, "lowest_mixture_of_other_formulas": [{"formula": "RbYSe2", "space_group": "R-3m", "share_of_atoms": 0.667, "formation_energy_eV_per_atom": -2.043, "structure_is_by_analogy": true}, {"formula": "RbBiSe2", "space_group": "R-3m", "share_of_atoms": 0.333, "formation_energy_eV_per_atom": -0.917, "structure_is_by_analogy": true}], "energy_above_that_mixture_meV_per_atom": -1}, "notes_on_the_results": {"notes": ["Through its 6 Se, Y shares edges with 3 Y and 3 Bi. Through its 6 Se, Bi shares edges with 6 Y. That count leaves out Rb.", "No moments survive from a start with parallel spins.", "The band gap is indirect, from a point near k = (0.14, 0.3, −0.16) to the zone-boundary point k = (0, 1, 0). The least direct gap lies at a point near k = (0.33, 0.33, −0.47). Here k is in the reciprocal axes of the conventional cell."], "on_the_method": {"known_error": "On compounds with a large volume per atom in our tests, it missed measured formation enthalpies by 0.06 eV per atom and volumes by 1.7% on average. Its competing phases and elements may have used any of our builds. Put on one zero, their energies agreed within 0.13 meV per atom in nine of ten, but about one magnetic run in fifty ended in another state."}}, "run_times": {"relaxation_and_ground_state": ["The learned potential PET-MAD, first guess at the structure, which DFT may not use (12 atoms): 11 s on 4 vCPUs (AMD EPYC).", "r²SCAN+rVV10 single point, 2 runs (12 atoms, 3×3×3 k-mesh): 14 s and 26 s (spin-polarised) on 4 vCPUs (Intel Xeon).", "r²SCAN+rVV10 single point (12 atoms, 5×5×5 k-mesh): 8 s on 16 vCPUs (AMD EPYC).", "r²SCAN+rVV10 relaxation (12 atoms, 3×3×3 k-mesh, 5 steps): 11 s on 16 vCPUs (Intel Xeon).", "r²SCAN+rVV10 single point with band energies, 2 runs (12 atoms, 3×3×3 k-mesh): 13 s (bands at 91 k-points) and 14 s (bands at 78 k-points) on 16 vCPUs.", "r²SCAN+rVV10 single point with band energies (12 atoms, 3×3×3 k-mesh, bands at 17 k-points): 22 s on 4 vCPUs (Intel Xeon).", "r²SCAN+rVV10+SOC single point with band energies, 2 runs (12 atoms, 3×3×3 k-mesh): 8 s (bands at 13 k-points) and 10 s (with a search for the band edges over many further k-points) on 16 vCPUs (AMD EPYC).", "Together these used 22 vCPU-minutes."]}}